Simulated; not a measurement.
{"formula": "NaI·2H2O", "space_group": "P-1", "property": "Seebeck coefficient against doping and temperature", "of": {"carriers": "holes"}, "method": {"name": "Boltzmann equation at a constant relaxation time, on HSE06's bands with spin–orbit coupling, as our own script fitted them to its levels and r²SCAN's", "program": "The DFT code and BoltzTraP2 26.3.1", "known_error": "In our only tests with gaps over 1 eV in r²SCAN, on three oxides and TiCoSb, whose gaps reach 2.2 eV, it fell short of all 14 measured coefficients, typically by a third."}, "notes": ["BoltzTraP2 interpolated the bands from 224 k-points that symmetry leaves distinct, and misses further points near the edges by about 1 meV.", "Each mass is that of one parabolic band with as many holes and the same conductivity or Seebeck coefficient.", "While one sign of carrier conducts, the coefficient depends on how the relaxation time changes with energy, and not on its length. The second set of values has scattering in proportion to the density of states, which in doped crystals missed measurements by more, nearly always falling short, and sometimes had the wrong sign.", "The highest power factor is sought among the dopings of 10¹⁷ to 10²¹ per cm³ that give the coefficient the carriers' own sign, and leave the Fermi level within 0.5 eV of the gap.", "Doping only moves the Fermi level in the static crystal's bands, which is crude at 10²¹ per cm³. Phonon drag and polarons are left out, and whether the crystal can be so doped or so heated isn't calculated.", "The remaining notes are on the crystal's structure and ground state.", "The gap in r²SCAN+rVV10 is typically 20 to 30% too narrow, by our tests.", "With spin–orbit coupling a gap in r²SCAN+rVV10 is usually too narrow, so it needn't be nearer the real one than the gap without."], "caution": "Some of these results are doubtful; see the notes after them.", "structure": {"cell": {"a": 5.857, "b": 7.066, "c": 7.076, "alpha": 109.6, "beta": 98.53, "gamma": 114.44}, "sites": [["Na", "2i", 0.1815, 0.3588, 0.0176], ["O", "2i", 0.2172, 0.7195, 0.2126], ["O", "2i", 0.3802, 0.5133, 0.7894], ["H", "2i", 0.2049, 0.7603, 0.3552], ["H", "2i", 0.2862, 0.3893, 0.6453], ["H", "2i", 0.34, 0.6322, 0.7825], ["H", "2i", 0.3861, 0.8458, 0.2298], ["I", "2i", 0.1318, 0.8768, 0.7223]], "relaxed_in": "r²SCAN+rVV10", "starting_structure": "a measured one from the Crystallography Open Database"}, "values": {"net_doping_per_cm3": [1e+18, 1e+19, 1e+20, 1e+21], "seebeck_coefficient_microvolt_per_K": {"300 K": [733, 534, 337, 146], "600 K": [775, 576, 378, 175], "900 K": [793, 595, 396, 194]}, "seebeck_coefficient_with_scattering_by_density_of_states_microvolt_per_K": {"300 K": [664, 467, 274, 116], "600 K": [757, 558, 361, 169], "900 K": [790, 592, 394, 196]}, "seebeck_coefficient_by_axis_microvolt_per_K": {"best conducting": {"300 K": [738, 540, 342, 149], "600 K": [774, 575, 376, 172], "900 K": [787, 588, 389, 185]}, "second": {"300 K": [690, 492, 296, 121], "600 K": [786, 588, 390, 202], "900 K": [845, 647, 449, 258]}, "third": {"300 K": [718, 520, 321, 125], "600 K": [777, 578, 380, 183], "900 K": [814, 616, 418, 220]}}, "conductivity_over_relaxation_time_1e18_per_ohm_m_s": {"300 K": [0.006, 0.06, 0.59, 5.2], "600 K": [0.004, 0.04, 0.4, 3.6], "900 K": [0.003, 0.03, 0.3, 2.7]}, "conductivity_over_relaxation_time_by_axis_1e18_per_ohm_m_s": {"best conducting": {"300 K": [0.016, 0.16, 1.5, 14], "600 K": [0.011, 0.11, 1.1, 9.5], "900 K": [0.0077, 0.077, 0.77, 6.9]}, "second": {"300 K": [0.0017, 0.017, 0.16, 1.1], "600 K": [0.00096, 0.0096, 0.095, 0.84], "900 K": [0.00083, 0.0083, 0.083, 0.79]}, "third": {"300 K": [0.00085, 0.0085, 0.083, 0.67], "600 K": [0.00053, 0.0053, 0.052, 0.46], "900 K": [0.00041, 0.0041, 0.041, 0.38]}}, "fermi_level_below_the_valence_band_top_eV": {"300 K": [-0.16, -0.1, -0.04, 0.03], "600 K": [-0.38, -0.26, -0.14, -0.01], "900 K": [-0.6, -0.43, -0.25, -0.06]}, "conductivity_mass_in_electron_masses": {"300 K": [4.7, 4.7, 4.8, 5.5], "600 K": [7.0, 7.0, 7.1, 7.8], "900 K": [9.4, 9.4, 9.5, 10]}, "seebeck_mass_in_electron_masses": {"300 K": [6.4, 6.4, 6.4, 5.9], "600 K": [4.4, 4.4, 4.4, 3.9], "900 K": [3.4, 3.4, 3.4, 3.0]}, "highest_power_factor_over_relaxation_time_1e10_W_per_m_K2_s": {"300 K": 12, "600 K": 11, "900 K": 10}, "doping_at_that_power_factor_per_cm3": {"300 K": 7e+20, "600 K": 8e+20, "900 K": 9e+20}, "seebeck_coefficient_at_that_power_factor_microvolt_per_K": {"300 K": 181, "600 K": 196, "900 K": 200}, "gap_of_these_bands_eV": 4.72}, "ground_state": {"method": "r²SCAN+rVV10", "program": "dft", "energy_above_hull_meV_per_atom": 0, "magnetic_order": "none"}, "notes_on_the_results": {"notes": ["The bands are r²SCAN's, corrected by a fit to HSE06's own levels at 55 k-points. Near the edges the fit misses a point that is left out of it by about 1 meV, on average.", "The bands have a gap of 4.72 eV, against a gap of 4.20 eV in r²SCAN with spin–orbit coupling.", "Within 0.3 eV of their top, the valence bands have maxima at Γ (one valley), at the zone-boundary point k = (0.5, −0.5, 0.5) (one valley, 0.23 eV lower) and at Γ (one valley, 0.27 eV lower). Here k is in the reciprocal axes of the conventional cell. Valleys with a barrier of under 15 meV between them count as one.", "The values without an axis are for grains of all orientations side by side. In so low a symmetry the axes are the conductivity's principal ones, which are found anew at each doping and temperature. It can conduct under 5% as well along the third as it does at best, so the coefficient there is of little use."]}, "run_times": {"this_property": ["r²SCAN single point (16 atoms, 48 k-points): 12 s on 4 vCPUs (AMD EPYC).", "r²SCAN single point (16 atoms, 180 k-points): 13 s on 16 vCPUs (AMD EPYC).", "r²SCAN single point with band energies, 2 runs (16 atoms, 48 k-points): 5 s (bands at 60 k-points) and 9 s (bands at 180 k-points) on 16 vCPUs (AMD EPYC).", "r²SCAN+SOC single point with band energies, 5 runs (16 atoms, 48 k-points): from 11 s (bands at 10 k-points) to 22 s (bands at 91 k-points) on 16 vCPUs (AMD EPYC), summing to 89 s.", "Gaussian-process model of a hybrid's correction to the bands, 3 runs: 2 s each on 4 vCPUs (AMD EPYC), summing to 6 s.", "HSE06+SOC single point with band energies, 2 runs (16 atoms, 18 k-points, light settings): 72 s (bands at 20 k-points) and 80 s (bands at 25 k-points) on 16 vCPUs (AMD EPYC).", "BoltzTraP2, band interpolation and Boltzmann transport (16 atoms, 6 bands, 224 irreducible k-points): 8 s on 4 vCPUs (AMD EPYC).", "BoltzTraP2, band interpolation and search for valleys (16 atoms, 6 bands, 224 irreducible k-points): 5 s on 4 vCPUs (AMD EPYC).", "Together these used 74 vCPU-minutes."]}}